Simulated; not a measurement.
{"material": "Nb(110) on LiNbO₃(11−20) (lithium niobate structure)", "family": "metal films on ceramics with which they would react", "design": {"metal": "Nb(110)", "substrate": "LiNbO3(11-20)"}, "interface": "Nb(110) on LiNbO₃(11−20) (lithium niobate structure)", "metal_structure": "bcc", "model": "A clean film on a clean face, at 0 K. It is strained to a common cell with at least six of its atoms to a layer, and never to a smaller one or a multiple of that, even where the two lattices match, so it usually meets the face at many different sites. The work of adhesion is the work to part them, or twice the metal's surface energy if that is less. The contact angle follows from it by the Young–Dupré equation.", "method": "r²SCAN+rVV10 with PAW at 450 eV, in the DFT code. The learned potential PET-MAD searched for the face's reconstruction and the film's placing, and DFT relaxed the lowest that it found, with the ceramic's lower half held and the film's outer layers rigid. There is no dipole correction. Each material's crystal and surface energy, and an insulator's band edges, were calculated once beforehand, and aren't among this design's timed runs.", "check_against_measurements": {"summary": "This method failed its check. On 45 pairs that would react, changes in the work of adhesion were 1.3 J/m² from those of liquid drops, mostly read at second hand, where 0.45 was allowed and predicting none gives 0.94. Under half of the large changes had the right sign. The drops' works were divided by 0.78, for temperature. A real drop lies on the products of its reaction, while this film lies on the unreacted crystal. The angle was not scored, and the height and any barrier are unchecked.", "properties": {}}, "known_limit": "The work to part is the strained film's, while the metal's surface energy is the unstrained one. The contact angle, the cap on the work of adhesion and any interface energy therefore mix the two, and may be biased where the strain changes the film's area by over 5%, as it does in this cell. The size of that bias wasn't calculated.", "warnings": ["A barrier below about 1 eV may be no barrier at all, since r²SCAN's Fermi level stops near its own conduction edge, which lies up to 0.8 eV below HSE06's.", "There is no Hubbard U, and no spin unless the metal is a magnet, so electrons that pass to the oxide's cations are poorly described."], "caution": "Some of these results are doubtful; see the notes after them.", "work_of_adhesion_J_per_m2": 2.3, "work_to_part_J_per_m2": 2.3, "work_to_part_before_sides_relax_J_per_m2": 4.89, "work_to_part_by_PET_MAD_J_per_m2": 1.97, "given_back_as_sides_relax_J_per_m2": {"film": 0.2, "ceramic": 2.38}, "contact_angle_degrees": 94, "metal_surface_energy_J_per_m2": 2.48, "ceramic_surface_energy_mean_of_both_faces_J_per_m2": 1.41, "first_layer_above_highest_ceramic_atom_angstrom": 1.3, "first_layer_to_nearest_ceramic_atom": {"Nb–O": {"least_angstrom": 1.98, "mean_angstrom": 2.15, "film_atoms": 10, "film_atoms_near_the_least": 10, "near_means_within_angstrom": 0.35}, "Nb–Li": {"least_angstrom": 3.01, "mean_angstrom": 3.24, "film_atoms": 10, "film_atoms_near_the_least": 8, "near_means_within_angstrom": 0.35}, "Nb–Nb": {"least_angstrom": 2.78, "mean_angstrom": 3.13, "film_atoms": 10, "film_atoms_near_the_least": 3, "near_means_within_angstrom": 0.35}}, "in_the_top_angstrom_of_a_cell_of_the_bare_face": "3 O, 2 Li and 2 Nb", "area_angstrom2": 81.8, "film_principal_strains": [0.0505, 0.0135], "angle_as_laid_between_film_shortest_in_plane_bond_and_face_shortest_repeat_degrees": 14.9, "k_mesh": [3, 3, 1], "electron_barrier_with_HSE06_edges_eV": 0.91, "ceramic_HSE06_gap_on_its_mesh_eV": 5.07, "barrier_range_over_the_middle_atoms_eV": 1.14, "barrier_definition": "The bulk's HSE06 conduction edge, lined up on the electrostatic potential at the slab's middle atoms, less the slab's r²SCAN+rVV10 Fermi level. The range is the span of those atoms' line-ups. That span is between single sites of a thin, relaxed slab, and isn't the mean's error. In 173 test designs the innermost atoms alone moved the mean by at most about 0.25 eV.", "bulk_HSE06_and_r2SCAN_edges_seconds_on_16_CPUs": 8, "crystals": ["LiNbO₃ is indexed in R3c, with a = 5.114 Å, c = 13.845 Å, as DFT relaxed it. It started from the Crystallography Open Database's entry 2101175, which PET-MAD relaxed first."], "structure_relaxed_by_PET_MAD": {"cell_angstrom": [[-6.98, 5.455, 0.0], [-8.01, -5.455, 0.0], [0.0, 0.0, 29.049]], "elements": ["O", "O", "O", "O", "O", "O", "Li", "Li", "Li", "Li", "Nb", "Nb", "Nb", "Nb", "O", "O", "O", "O", "O", "O", "O", "O", "O", "O", "O", "O", "Li", "Li", "Li", "Li", "Nb", "Nb", "Nb", "Nb", "O", "O", "O", "O", "O", "O", "O", "O", "O", "O", "O", "O", "Li", "Li", "Li", "Li", "Nb", "Nb", "Nb", "Nb", "O", "O", "O", "O", "O", "O", "O", "O", "O", "O", "O", "O", "Li", "Li", "Li", "Li", "Nb", "Nb", "Nb", "Nb", "O", "O", "O", "O", "O", "O", "Nb", "Nb", "Nb", "Nb", "Nb", "Nb", "Nb", "Nb", "Nb", "Nb", "Nb", "Nb", "Nb", "Nb", "Nb", "Nb", "Nb", "Nb", "Nb", "Nb", "Nb", "Nb", "Nb", "Nb", "Nb", "Nb", "Nb", "Nb", "Nb", "Nb", "Nb", "Nb", "Nb", "Nb", "Nb", "Nb", "Nb", "Nb", "Nb", "Nb"], "positions_angstrom": [[-4.633, 1.416, 5.5], [-12.128, 1.416, 5.5], [-9.131, -0.36, 5.59], [-1.636, -0.36, 5.59], [-6.816, 3.083, 5.725], [-7.332, -2.372, 5.725], [-7.357, 0.466, 6.167], [-7.872, -4.988, 6.167], [-3.502, 0.106, 6.216], [-10.997, 0.106, 6.216], [-9.098, -1.906, 6.498], [-8.583, 3.549, 6.498], [-5.017, 2.871, 6.416], [-5.532, -2.584, 6.416], [-11.084, -1.994, 6.51], [-3.589, -1.994, 6.51], [-13.32, -0.501, 7.259], [-5.825, -0.501, 7.259], [-8.891, -3.874, 7.388], [-8.376, 1.581, 7.388], [-8.597, -1.205, 8.132], [-8.082, 4.25, 8.132], [-5.418, 2.232, 8.112], [-5.934, -3.222, 8.112], [-3.365, 0.577, 8.302], [-10.86, 0.577, 8.302], [-3.597, 2.664, 9.195], [-4.112, -2.791, 9.195], [-7.146, 2.773, 9.07], [-7.661, -2.682, 9.07], [-5.379, 0.254, 8.887], [-12.874, 0.254, 8.887], [-1.577, 0.672, 8.903], [-9.072, 0.672, 8.903], [-7.087, 0.601, 9.646], [-7.602, -4.854, 9.646], [-9.742, -3.182, 9.888], [-9.227, 2.273, 9.888], [-12.328, -1.161, 9.973], [-4.833, -1.161, 9.973], [-4.613, 1.603, 10.591], [-12.081, 1.569, 10.542], [-9.465, -0.423, 10.673], [-1.941, -0.418, 10.686], [-6.835, 3.364, 10.944], [-7.385, -2.243, 10.932], [-7.559, 0.279, 11.506], [-14.902, 0.149, 11.54], [-3.726, 0.025, 11.394], [-11.241, 0.077, 11.431], [-9.323, -2.074, 11.575], [-8.823, 3.301, 11.555], [-5.076, 3.124, 11.564], [-5.606, -2.411, 11.543], [-11.102, -2.142, 12.207], [-3.635, -2.022, 12.14], [-13.186, -0.471, 12.598], [-5.947, -0.453, 12.37], [-8.757, -3.762, 12.81], [-8.316, 1.744, 12.682], [-8.675, -1.142, 13.182], [-8.143, 4.362, 13.231], [-5.518, 2.256, 13.256], [-5.894, -3.211, 13.234], [-3.46, 0.713, 13.435], [-10.718, 0.758, 13.229], [-11.64, -2.77, 13.96], [-10.98, 2.745, 13.86], [-7.247, 2.893, 13.912], [-7.586, -2.602, 13.897], [-5.375, 0.344, 13.94], [-12.359, 0.327, 14.164], [-1.662, 0.549, 13.995], [-9.016, 0.492, 14.242], [-7.083, 0.052, 14.995], [-7.031, -4.747, 15.38], [-10.389, -3.268, 15.443], [-8.496, 2.312, 15.39], [-12.273, -1.391, 15.102], [-4.626, -1.231, 14.712], [-12.711, 1.705, 16.819], [-9.906, 1.388, 16.737], [-16.671, -1.4, 16.613], [-13.724, -1.156, 16.62], [-10.637, -1.363, 16.509], [-7.73, -1.146, 16.728], [-11.621, 4.231, 16.66], [-14.798, -3.926, 16.599], [-11.793, -4.135, 16.798], [-15.699, 1.45, 16.496], [-13.723, 2.871, 18.968], [-10.705, 2.83, 18.99], [-17.695, 0.124, 18.924], [-14.738, 0.125, 18.945], [-11.777, 0.067, 18.887], [-8.749, 0.107, 18.901], [-5.755, 0.164, 18.958], [-15.74, -2.57, 18.899], [-12.737, -2.605, 18.877], [-9.742, -2.601, 18.945], [-12.733, 1.49, 21.219], [-9.735, 1.49, 21.219], [-16.738, -1.237, 21.219], [-13.74, -1.237, 21.219], [-10.742, -1.237, 21.219], [-7.744, -1.237, 21.219], [-11.726, 4.217, 21.219], [-14.747, -3.965, 21.219], [-11.749, -3.965, 21.219], [-15.731, 1.49, 21.219], [-13.728, 2.854, 23.549], [-10.73, 2.854, 23.549], [-17.733, 0.126, 23.549], [-14.735, 0.126, 23.549], [-11.737, 0.126, 23.549], [-8.739, 0.126, 23.549], [-5.741, 0.126, 23.549], [-15.742, -2.601, 23.549], [-12.744, -2.601, 23.549], [-9.746, -2.601, 23.549]]}, "structure_relaxed_by_DFT": {"cell_angstrom": [[-6.98, 5.455, 0.0], [-8.01, -5.455, 0.0], [0.0, 0.0, 29.049]], "elements": ["O", "O", "O", "O", "O", "O", "Li", "Li", "Li", "Li", "Nb", "Nb", "Nb", "Nb", "O", "O", "O", "O", "O", "O", "O", "O", "O", "O", "O", "O", "Li", "Li", "Li", "Li", "Nb", "Nb", "Nb", "Nb", "O", "O", "O", "O", "O", "O", "O", "O", "O", "O", "O", "O", "Li", "Li", "Li", "Li", "Nb", "Nb", "Nb", "Nb", "O", "O", "O", "O", "O", "O", "O", "O", "O", "O", "O", "O", "Li", "Li", "Li", "Li", "Nb", "Nb", "Nb", "Nb", "O", "O", "O", "O", "O", "O", "Nb", "Nb", "Nb", "Nb", "Nb", "Nb", "Nb", "Nb", "Nb", "Nb", "Nb", "Nb", "Nb", "Nb", "Nb", "Nb", "Nb", "Nb", "Nb", "Nb", "Nb", "Nb", "Nb", "Nb", "Nb", "Nb", "Nb", "Nb", "Nb", "Nb", "Nb", "Nb", "Nb", "Nb", "Nb", "Nb", "Nb", "Nb", "Nb", "Nb"], "positions_angstrom": [[-4.633, 1.416, 5.5], [-12.128, 1.416, 5.5], [-9.131, -0.36, 5.59], [-1.636, -0.36, 5.59], [-6.816, 3.083, 5.725], [-7.332, -2.372, 5.725], [-7.357, 0.466, 6.167], [-7.872, -4.988, 6.167], [-3.502, 0.106, 6.216], [-10.997, 0.106, 6.216], [-9.098, -1.906, 6.498], [-8.583, 3.549, 6.498], [-5.017, 2.871, 6.416], [-5.532, -2.584, 6.416], [-11.084, -1.994, 6.51], [-3.589, -1.994, 6.51], [-13.32, -0.501, 7.259], [-5.825, -0.501, 7.259], [-8.891, -3.874, 7.388], [-8.376, 1.581, 7.388], [-8.597, -1.205, 8.132], [-8.082, 4.25, 8.132], [-5.418, 2.232, 8.112], [-5.934, -3.222, 8.112], [-3.365, 0.577, 8.302], [-10.86, 0.577, 8.302], [-3.597, 2.664, 9.195], [-4.112, -2.791, 9.195], [-7.146, 2.773, 9.07], [-7.661, -2.682, 9.07], [-5.379, 0.254, 8.887], [-12.874, 0.254, 8.887], [-1.577, 0.672, 8.903], [-9.072, 0.672, 8.903], [-7.087, 0.601, 9.646], [-7.602, -4.854, 9.646], [-9.742, -3.182, 9.888], [-9.227, 2.273, 9.888], [-12.328, -1.161, 9.973], [-4.833, -1.161, 9.973], [-4.619, 1.608, 10.558], [-12.087, 1.567, 10.514], [-9.461, -0.425, 10.633], [-1.928, -0.413, 10.64], [-6.832, 3.36, 10.912], [-7.375, -2.26, 10.916], [-7.55, 0.276, 11.532], [-14.85, 0.168, 11.57], [-3.698, 0.059, 11.354], [-11.265, 0.074, 11.426], [-9.303, -2.071, 11.59], [-8.805, 3.289, 11.573], [-5.09, 3.134, 11.584], [-5.602, -2.417, 11.562], [-11.088, -2.164, 12.197], [-3.625, -2.023, 12.114], [-13.153, -0.505, 12.553], [-5.958, -0.492, 12.365], [-8.715, -3.774, 12.775], [-8.301, 1.744, 12.625], [-8.657, -1.155, 13.156], [-8.135, 4.358, 13.208], [-5.535, 2.224, 13.23], [-5.855, -3.24, 13.226], [-3.439, 0.722, 13.368], [-10.685, 0.766, 13.183], [-11.649, -2.802, 13.926], [-10.946, 2.723, 13.836], [-7.287, 2.849, 13.909], [-7.548, -2.634, 13.885], [-5.312, 0.311, 13.926], [-12.27, 0.275, 14.187], [-1.641, 0.574, 13.973], [-9.063, 0.452, 14.278], [-7.08, 0.127, 14.918], [-7.021, -4.801, 15.305], [-10.4, -3.326, 15.321], [-8.618, 2.278, 15.331], [-12.323, -1.456, 15.08], [-4.506, -1.219, 14.697], [-12.765, 1.675, 16.753], [-9.962, 1.377, 16.741], [-16.714, -1.427, 16.626], [-13.742, -1.186, 16.6], [-10.647, -1.421, 16.452], [-7.739, -1.166, 16.647], [-11.73, 4.233, 16.666], [-14.828, -3.928, 16.577], [-11.802, -4.131, 16.728], [-15.693, 1.42, 16.485], [-13.788, 2.843, 18.892], [-10.736, 2.82, 18.902], [-17.742, 0.08, 18.86], [-14.772, 0.104, 18.87], [-11.783, 0.03, 18.837], [-8.778, 0.072, 18.833], [-5.806, 0.142, 18.88], [-15.762, -2.585, 18.856], [-12.776, -2.643, 18.814], [-9.78, -2.634, 18.864], [-12.765, 1.462, 21.091], [-9.767, 1.462, 21.091], [-16.77, -1.265, 21.091], [-13.772, -1.265, 21.091], [-10.774, -1.265, 21.091], [-7.776, -1.265, 21.091], [-11.758, 4.189, 21.091], [-14.779, -3.993, 21.091], [-11.781, -3.993, 21.091], [-15.763, 1.462, 21.091], [-13.761, 2.826, 23.421], [-10.763, 2.826, 23.421], [-17.766, 0.098, 23.421], [-14.768, 0.098, 23.421], [-11.77, 0.098, 23.421], [-8.772, 0.098, 23.421], [-5.774, 0.098, 23.421], [-15.775, -2.629, 23.421], [-12.777, -2.629, 23.421], [-9.779, -2.629, 23.421]]}, "notes_on_the_results": {"warnings": ["The ceramic's top, from which the height is taken, is at its highest O, and 0.27 Å above the bare face's. Of the atoms in its outer 1 Å, 4 of 6 O have risen by 0.11 to 0.50 Å, 1 of 3 Nb has risen by 0.25 Å, 1 of 6 O has sunk by 0.36 Å, 1 of 3 Nb has sunk by 0.21 Å and 4 of 4 Li have sunk by 0.42 to 0.51 Å. The rest have kept their heights within 0.1 Å.", "By PET-MAD's energies of known phases, these two would react, by 0.14 eV an atom. This is their contact before any new phase has grown."]}, "run_times": ["search of a film's placings with PET-MAD (120 atoms): 119 s on 16 vCPUs (AMD EPYC).", "r²SCAN+rVV10 relaxation of a slab, 6 runs (40 to 120 atoms): 54 to 913 s each on 16 vCPUs (Intel Xeon).", "r²SCAN+rVV10 levels of a slab (120 atoms): 126 s on 16 vCPUs (Intel Xeon)."]}